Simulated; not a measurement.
{"formula": "TlAg2CrF8", "space_group": "P2/m", "property": "refractive index and optical absorption", "method": {"name": "r²SCAN+U by independent particles, moved to HSE06's gap, without excitons, local fields, phonons or spin–orbit coupling", "program": "dft", "known_error": "We have no test on magnets, and in our tests on 54 other crystals with direct gaps over 1.2 eV, it missed the refractive index measured below the gap by 3% on average."}, "notes": ["The onsets share the error of HSE06's gap. In our tests on 44 magnetic insulators of 3d metals, HSE06 missed the measured gap, mostly an edge of absorption, by 0.7 eV on average, and was usually too wide.", "The remaining notes are on the crystal's structure and ground state.", "In our tests on five chlorides and bromides, the gap in r²SCAN with a U was up to 1.5 eV too narrow. We have tested no fluoride, whose gap may be several eV too narrow.", "r²SCAN+U can choose the wrong magnetic order, or give one to a crystal that really has none."], "caution": "Some of these results are doubtful; see the notes after them.", "values": {"refractive_index_at_long_wavelengths": 1.75, "electronic_permittivity": 3.06, "refractive_index_at_589_nm": 1.88, "refractive_index_at_589_nm_by_polarisation": {"at 43° from a": 1.71, "along b": 1.84, "at 45° from c": 2.05}, "birefringence_at_long_wavelengths": 0.212, "birefringence_at_589_nm": 0.342, "abbe_number": null, "onset_of_direct_absorption_at_1_per_μm_eV": 2.36, "onset_above_band_gap_eV": 0.26, "onset_of_direct_absorption_at_10_per_μm_eV": 3.02, "direct_absorption_at_589_nm_per_μm": 0, "efficiency_of_an_ideal_solar_cell_0.5_μm_thick_by_direct_absorption_percent": 13.6}, "structure": {"cell": {"a": 5.145, "b": 6.639, "c": 5.367, "beta": 91.32}, "sites": [["Tl", "1a", 0, 0, 0], ["Ag", "2l", 0.5, 0.2716, 0.5], ["Cr", "1b", 0, 0.5, 0], ["F", "2m", 0.3102, 0, 0.2581], ["F", "2n", 0.2882, 0.5, 0.222], ["F", "4o", 0.1523, 0.282, 0.811]], "relaxed_in": "r²SCAN+U (U = 1 eV on Cr)", "starting_structure": "a calculated one from the Alexandria database"}, "ground_state": {"method": "r²SCAN+U", "program": "dft", "energy_above_hull_meV_per_atom": 48, "magnetic_order": "antiferromagnetic", "kind_of_order_is_decided_in_this_method": false}, "notes_on_the_results": {"notes": ["Every transition is moved up by 1.32 eV, which makes the least direct gap 2.11 eV, as in HSE06. That is also its band gap.", "The transition across r²SCAN+U's least direct gap is forbidden or nearly so: its Kane energy 2|p|²/m is under 0.01 eV. No transition at that point up to 3.0 eV higher has a mean Kane energy of 1 eV.", "Some polarisation reaches 1 per μm at 2.34 eV, and at 2.62 eV all of them do, a spread of 0.28 eV. The first polarisation lies at 44° from c and the last at 42° from a, 90° apart.", "Up to 9 eV, the mean ε₂, smoothed by 0.1 eV, has peaks of 2.4 at 3.5 eV, 0.96 at 5.1 eV, 1.2 at 6.2 eV and 2.5 at 8.8 eV.", "The mean index rises by 0.1556 from 656 to 486 nm, for an Abbe number of 5.6, which doesn't count, since the crystal absorbs at or near those wavelengths.", "Sunlight (AM1.5G) offers 12.3 mA/cm² above the band gap of 2.11 eV, of which a film 500 nm thick on a mirror, with no reflection at its front, absorbs 8.2. With only the radiative loss of a perfect absorber with that gap, a film's efficiency would be 13.6%. That is as uncertain as the absorption near the edge.", "The shift exceeds the gap that it corrects, so the strength of the absorption near the edge is uncertain. Where that absorption is strong, the index is uncertain too, even at long wavelengths. In a magnet one shift for all transitions is crude, and those within an ion's own shell, which colour many such crystals, are missing. If p, d or f levels of Tl form a band edge, spin–orbit coupling mixes them, which can brighten a weak or forbidden transition, though not one that parity forbids, and can shrink the spread between polarisations.", "The remaining notes are on the crystal's structure and ground state.", "The magnetic order is undecided, since the lowest states are too close to rank with confidence.", "The gap depends on the order: in r²SCAN+U and on the same k-points, another state, with a net moment of 3.0 μB per formula unit, has a gap that is 0.13 eV narrower."]}, "run_times": {"this_property": ["HSE06 single point with band energies (24 atoms, 24 k-points, bands at 5 k-points, spin-polarised): 82 s on 16 vCPUs (Intel Xeon).", "r²SCAN+U single point with independent-particle optics (24 atoms, 112 k-points, 208 bands, k·p interpolation between the k-points, spin-polarised): 95 s on 16 vCPUs (Intel Xeon).", "r²SCAN+U single point with independent-particle optics (24 atoms, 112 k-points, 1 k-point for the optics, 42 empty bands, spin-polarised): 32 s on 16 vCPUs (Intel Xeon).", "Together these used 56 vCPU-minutes."]}}